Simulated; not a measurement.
{"fragment": "Cp", "formula": "C5H5", "abbreviations": {"Cp": "cyclopentadienyl, C5H5"}, "face": "Ir(100)", "about": "Part of a network of reactions for the thermal atomic layer deposition of Ir on itself. The slab was cut from the crystal at rev-vdW-DF2's lattice (a = 3.859 Å), and is 7.7 Å thick, with its lowest 60% of atoms held. In rev-vdW-DF2 its surface energy is 22% above that of the lowest face that was tried, (111). In rev-vdW-DF2's tests of this slab with Cl, CO and an adatom, a finer k-mesh than the energies' moved an energy of adsorption by up to 0.009 eV (0.5%), a wider cell (where the site was the same) by 0.02 eV (0.9%), and more held layers by 0.06 eV (3.3%), where the percentages are of those energies' mean size. This face is as it was cut. A real clean Ir(100) takes on a denser, nearly hexagonal top layer, which many adsorbates undo, and which wasn't calculated.", "method": "Plane-wave PAW DFT. rev-vdW-DF2 made the structures and vibrations, from starts that learned potentials proposed, and r²SCAN+rVV10, optB88-vdW and RPBE are single points on those structures. optB88-vdW is close kin to rev-vdW-DF2, so their agreement shows little, and RPBE has no dispersion, so it binds large fragments too weakly. A star marks what is adsorbed. Each fragment is alone in its cell on a clean face, where a film that grows is crowded and rough. Energies are electronic, with no zero-point energy unless they say so. The slab is Ir80, with its lowest 48 atoms held, in a cell of 1.19 nm² by 22.5 Å, with a dipole correction. Its k-mesh is 2×2 shifted for structures and 3×3 shifted for energies, which are extrapolated from a Gaussian smearing of 0.2 eV. Each energy had a search for lower electronic states. rev-vdW-DF2's also tested for a magnet, and the other methods have spin only where it found one. Free molecules and solids were relaxed in rev-vdW-DF2 too, in cells and meshes of their own, and each method has one cutoff for them and the slab. Atoms count as bonded within 1.22 times the sum of their covalent radii plus 0.1 Å, and hollows of different stacking aren't told apart. Wavenumbers are with the slab held still, so by the reduced mass the stretch of a bond to one of its atoms is too low, by up to about half where that atom is much the lighter.", "search": "The learned potential PET-MAD relaxed 112 starts, which were made by docking it at random sites. It then tried 96 changes to the lowest. Another learned potential relaxed 144 more starts. DFT relaxed 3 of the proposed structures.", "known_errors": ["Against 9 binding energies of H, O and small molecules on Ru, Rh and Ir, derived from measurements, the mean absolute error was 0.33 eV (29% of the mean size) in rev-vdW-DF2, 0.49 (43%) in r²SCAN+rVV10, 0.33 (29%) in optB88-vdW and 0.29 (25%) in RPBE. In rev-vdW-DF2, all of them were too strong. RPBE's error is mostly that of NH₃ and two alkanes, which it binds too weakly or not at all. In rev-vdW-DF2, 7 differences between them of over 0.2 eV (0.61 on average) were 25% off, and 100% had the right sign. So rev-vdW-DF2 missed our pass mark (0.2 eV and 25%, with differences under 50% off and 85% right in sign). Trends between faces are barely tested. No measured case had a halogen, a precursor or a large ligand, or was on Mo or a compound.", "A random 75 early fragments were searched again, about three times as hard and from another seed. In rev-vdW-DF2 that found a state over 0.1 eV lower (3% of a mean formation energy) in 6 of them, by at most 0.8 eV. The larger ones among them had had about 50 to 65 starts on PET-MAD, where later ones have 112."], "first_starts_that_became_something_else_on_PET-MAD": {"cyclo[CCHCHCHCH]* + H*": 10}, "formation_energy_eV": {"reaction": "5 CH4(g) → (Cp)* + 7.5 H2(g)", "rev-vdW-DF2": 2.88, "r²SCAN+rVV10": 3.26, "optB88-vdW": 3.01, "RPBE": 4.8, "range": "1.92 eV, 55% of their mean size (0.38 eV without RPBE)", "signs": "agree"}, "in_rev-vdW-DF2": {"bonded": "C to 1 Ir (×5)", "bonds_to_the_slab_Å": {"C1–Ir(s)": [2.15], "C3–Ir(s)": [2.16], "C5–Ir(s)": [2.15], "C7–Ir(s)": [2.28], "C9–Ir(s)": [2.29]}, "own_bonds_Å": {"C1–C3": 1.5, "C3–C5": 1.5, "C5–C7": 1.48, "C1–C9": 1.48, "C7–C9": 1.43}, "bader_charge_e": -0.12, "bader_charges_e": {"C1": -0.09, "C3": -0.1, "C5": -0.1, "C7": -0.09, "C9": -0.09}, "work_function_eV": {"clean": 5.81, "with_it": 4.92}, "d_band_centre_of_the_bonded_atoms_when_clean_eV": -2.02, "largest_move_of_a_slab_atom_Å": 0.12, "wavenumbers_cm-1": "77 128 150 312 387 426 584 616 738 751 792 822 826 894 900 908 920 959 1010 1035 1195 1212 1255 1300 1337 3007 3034 3038 3100 3111", "structure_Å": "C1 0.00 0.00 2.05; H2 0.39 -0.83 2.65; C3 -1.48 0.23 2.02; H4 -2.11 -0.38 2.68; C5 -1.70 1.72 2.05; H6 -2.52 2.12 2.66; C7 -0.36 2.35 2.16; H8 -0.22 3.35 2.56; C9 0.64 1.32 2.15; H10 1.65 1.45 2.55; Ir(s) 0.62 -0.41 0.04; Ir(s) -2.09 -0.38 0.04; Ir(s) -2.12 2.34 0.04; Ir(s) 0.66 2.37 0.11"}, "run_times": ["a search for a fragment's poses with the learned potential PET-MAD (90 atoms): 502 s on 16 vCPUs (AMD EPYC).", "relaxations with a learned potential, and not DFT (90 atoms): 10 s on one shared H100.", "rev-vdW-DF2 relaxation of a slab, 4 runs (80 to 90 atoms): 58 to 241 s each on 16 vCPUs (AMD EPYC, Intel Xeon).", "rev-vdW-DF2 single point on a slab, with a search for lower electronic states, 3 runs (80 to 90 atoms): 42 to 414 s each on 16 vCPUs (AMD EPYC).", "r²SCAN+rVV10 single point on a slab, with a search for lower electronic states, 2 runs (80 to 90 atoms): 184 to 459 s each on 16 vCPUs (AMD EPYC, Intel Xeon).", "optB88-vdW single point on a slab, with a search for lower electronic states, 2 runs (80 to 90 atoms): 86 to 99 s each on 16 vCPUs (Intel Xeon).", "RPBE single point on a slab, with a search for lower electronic states, 2 runs (80 to 90 atoms): 84 s each on 16 vCPUs (Intel Xeon).", "rev-vdW-DF2 force constants of an adsorbate by finite differences in the DFT code, 2 runs (90 atoms): 626 to 1,788 s each on 16 vCPUs (AMD EPYC, Intel Xeon)."]}